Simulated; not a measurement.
{"step": "CH3CHC* → CH2CHC* + H*", "face": "β-Mo₂N(001)", "about": "Part of a network of reactions for the thermal atomic layer deposition of Mo2N on itself. The slab was cut from the crystal at rev-vdW-DF2's lattice (a = 4.244, c = 7.987 Å), and is 10.3 Å thick, with its lowest 67% of atoms held and Mo and N outermost. In rev-vdW-DF2 it had the lowest surface energy of 12 endings with the film's own formula, of 8 low-index faces that aren't polar, each in its smallest cell. In rev-vdW-DF2's tests of this slab with Cl, CO and an adatom, a finer k-mesh than the energies' moved an energy of adsorption by up to 0.03 eV (1.3%), a wider cell (where the site was the same) by 0.01 eV (0.4%), and more held layers by 0.01 eV (0.6%), where the percentages are of those energies' mean size. In rev-vdW-DF2 3.5% of the bulk crystal's phonon modes are imaginary, down to 125i cm⁻¹, so it may distort, though this slab didn't. By that functional's static energies this ending would take up more N wherever the film is stable, so a lone fragment here binds to a face that would probably be partly covered. Vibrations are taken on a rigid slab, so by the reduced mass the stretch of a bond to one of its N, other than H's, can be a quarter or more too low. The film is taken to be this form of the crystal, though it may grow in another, or be amorphous.", "method": "Plane-wave PAW DFT in our DFT code. rev-vdW-DF2 made the structures and vibrations, from starts that learned potentials proposed, and r²SCAN+rVV10, optB88-vdW and RPBE are single points on those structures. optB88-vdW is close kin to rev-vdW-DF2, so their agreement shows little, and RPBE has no dispersion, so it binds large fragments too weakly. A star marks what is adsorbed. Each fragment is alone in its cell on a clean face, where a film that grows is crowded and rough. Energies are electronic, with no zero-point energy unless they say so. The slab is Mo72N36, with its lowest 72 atoms held, in a cell of 1.08 nm² by 27.5 Å, with a dipole correction. Its k-mesh is 2×2 shifted for structures and 3×3 shifted for energies, which are extrapolated from a Gaussian smearing of 0.2 eV. Each energy had a search for lower electronic states. rev-vdW-DF2's also tested for a magnet, and the other methods have spin only where it found one. Wavenumbers are with the slab held still, so by the reduced mass the stretch of a bond to one of its atoms is too low, by up to about half where that atom is much the lighter. Reactants and products are each at their lowest found, and apart, from runs that aren't among those timed here. Atoms count as bonded within 1.22 times the sum of their covalent radii plus 0.1 Å, and hollows of different stacking aren't told apart.", "search": "The learned potential PET-MAD began 18 scans and 40 guesses with the bonds half made, and refined the lowest, which it also tried at 24 other places. Another learned potential climbed from 32 copies of the lowest tops. DFT tried 2 of the lowest paths, and a lower one may exist. Moves between sites and conformers are taken to be faster than the step. One calculator jumped between all these structures, which is the likely cause of any warning on its trajectory's energy.", "known_errors": ["Against 15 barriers of small molecules on Ru, Rh, Ir and NiAl, derived from measurements (three are those of functionals that match molecular beams, one of them RPBE), the mean absolute error was 0.41 eV (46% of the mean size) in rev-vdW-DF2, 0.50 (55%) in r²SCAN+rVV10, 0.35 (39%) in optB88-vdW and 0.16 (18%) in RPBE. On average rev-vdW-DF2 put the 7 from the gas 0.56 eV (77%) too low, the 5 splittings on the surface 0.29 eV (31%) too low and the 3 recombinations 0.28 eV (22%) too high. In rev-vdW-DF2, 29 differences between them of over 0.2 eV (0.87 on average) were 58% off, and 86% had the right sign. So rev-vdW-DF2 missed our pass mark (0.2 eV and 25%, with differences under 50% off and 85% right in sign). RPBE met it. Trends between faces are barely tested. No measured case had a halogen, a precursor or a large ligand, or was on Mo or a silicide.", "A random 162 steps were searched again on PET-MAD alone, about three times as hard and from another seed. In rev-vdW-DF2 its top was over 0.1 eV lower (about 14% of a typical barrier) in 24, and that much higher in 11. Only 10 of the lower ones were converged saddles that lead to the products, and those were at most 0.5 eV lower.", "As a test of the program alone, VASP made r²SCAN+rVV10 single points on the same structures for 1099 steps of smaller fragments without spin. Its barriers differed from our DFT code's by a mean 0.004 eV (0.6% of their mean size), and by at most 0.03."], "outcome": "The top is a saddle that was converged on DFT's forces, with a negative curvature along its mode. DFT relaxations from its two sides gave the structures before and after it. Those could stop at 0.05 eV/Å, so either may be a shelf and no true minimum.", "top_above_the_reactants_eV": {"rev-vdW-DF2": 0.74, "r²SCAN+rVV10": 0.81, "optB88-vdW": 0.81, "RPBE": 0.98, "range": "0.24 eV, 29% of their mean size (0.07 eV without RPBE)"}, "reaction_energy_eV": {"rev-vdW-DF2": -0.08, "r²SCAN+rVV10": -0.08, "optB88-vdW": -0.01, "RPBE": 0.21, "range": "0.29 eV, of values near zero (0.07 eV without RPBE)", "signs": "differ, but only by RPBE's"}, "rates": {"about": "By transition-state theory, at kT/h over the highest in free energy of the top and the two sides, with no tunnelling, diffusion or count of equivalent paths. Where two fragments meet, a constant is per site, and is to be multiplied by both coverages. The adsorbate's atoms vibrate harmonically on a rigid slab, with imaginary modes and those under 50 cm⁻¹ raised to that, which understates the entropy of what is loosely bound.", "°C": [200, 300, 400], "forward": {"rev-vdW-DF2_zero_point_change_to_the_top_eV": -0.15, "rev-vdW-DF2_prefactor_over_the_top_at_300_°C_per_s": "3.3e+12", "log10_rate_constant_per_s": {"rev-vdW-DF2": [6.1, 7.3, 8.1], "r²SCAN+rVV10": [5.4, 6.7, 7.6], "optB88-vdW": [5.4, 6.7, 7.6], "RPBE": [3.5, 5.1, 6.3], "range": [2.6, 2.2, 1.8], "range_without_RPBE": [0.7, 0.6, 0.5]}}, "backward": {"rev-vdW-DF2_zero_point_change_to_the_top_eV": 0.04, "rev-vdW-DF2_prefactor_over_the_top_at_300_°C_per_s": "8.1e+12", "log10_rate_constant_per_s": {"rev-vdW-DF2": [3.7, 5.3, 6.5], "r²SCAN+rVV10": [3.0, 4.8, 6.0], "optB88-vdW": [3.7, 5.3, 6.5], "RPBE": [4.2, 5.7, 6.8], "range": [1.2, 0.9, 0.8], "range_without_RPBE": [0.7, 0.5, 0.5]}}}, "in_rev-vdW-DF2": {"apart": {"CH3CHC*": "C to 4 Mo; C to 1 Mo", "CH2CHC*": "C to 4 Mo; C to 2 Mo; C to 1 Mo", "H*": "H to 4 Mo"}, "along_the_path": {"before": {"eV_against_the_top_on_the_structures_mesh": -0.14, "parting_C4–H7_Å": 1.17, "bonded": "C to 4 Mo; C to 2 Mo; C to 1 Mo; H to 1 Mo"}, "top": {"eV_against_the_top_on_the_structures_mesh": 0.0, "parting_C4–H7_Å": 1.51, "bonded": "C to 4 Mo; C to 2 Mo; C to 1 Mo; H to 1 Mo"}, "after": {"eV_against_the_top_on_the_structures_mesh": -0.75, "parting_C4–H7_Å": 3.02, "bonded": "C to 4 Mo; C to 2 Mo; C to 1 Mo; H to 4 Mo"}}, "at_the_top": {"bonds_to_the_slab_Å": {"C1–Mo(s)": [2.15, 2.17, 2.34, 2.39], "C2–Mo(s)": [2.3, 2.56], "C4–Mo(s)": [2.31], "H7–Mo(s)": [1.8]}, "own_bonds_Å": {"C1–C2": 1.42, "C2–H3": 1.12, "C2–C4": 1.46, "C4–H5": 1.09, "C4–H6": 1.1}, "bader_charge_e": -1.14, "bader_charges_e": {"C1": -0.8, "C2": -0.17, "H3": -0.01, "C4": -0.12, "H5": 0.04, "H6": 0.06, "H7": -0.14}, "work_function_eV": {"clean": 4.15, "with_it": 3.82}, "d_band_centre_of_the_bonded_atoms_when_clean_eV": -0.3, "largest_move_of_a_slab_atom_Å": 0.26, "wavenumbers_cm-1": "857i 107 209 282 332 370 414 483 568 844 893 1012 1068 1126 1211 1357 1399 1670 2709 2990 3068", "structure_Å": "C1 0.00 0.00 0.78; C2 1.06 0.11 1.71; H3 1.63 -0.80 2.03; C4 1.59 1.37 2.21; H5 2.42 1.28 2.92; H6 0.84 2.11 2.52; H7 2.42 2.25 1.30; Mo(s) -1.28 -1.43 -0.25; Mo(s) 1.65 1.41 -0.10; Mo(s) -1.28 1.39 -0.25; Mo(s) 1.60 -1.44 -0.26"}}, "doubts": ["Some of these results are doubtful; see the notes after them."], "notes_on_the_results": {"doubts": ["CH2CHC* had the program's warning on its electronic state: density in vacuum."]}, "run_times": ["a search for a fragment's poses with the learned potential PET-MAD (115 atoms): 744 s on 16 vCPUs (Intel Xeon).", "a search for a step's saddles with the learned potential PET-MAD (115 atoms): 1,338 s on 16 vCPUs (AMD EPYC).", "rev-vdW-DF2 search for a saddle and its ends in our DFT code, with the learned potential PET-MAD choosing the steps (115 atoms): 1,873 s on 16 vCPUs (Intel Xeon).", "rev-vdW-DF2 relaxation of a slab in our DFT code (108 atoms): 56 s on 16 vCPUs (AMD EPYC).", "rev-vdW-DF2 single point on a slab in our DFT code, with a search for lower electronic states, 3 runs (108 to 115 atoms): 31 to 1,487 s each on 16 vCPUs (AMD EPYC, Intel Xeon).", "r²SCAN+rVV10 single point on a slab in our DFT code, with a search for lower electronic states, 2 runs (108 to 115 atoms): 209 to 227 s each on 16 vCPUs (AMD EPYC).", "optB88-vdW single point on a slab in our DFT code, with a search for lower electronic states, 2 runs (108 to 115 atoms): 95 to 217 s each on 16 vCPUs (Intel Xeon).", "RPBE single point on a slab in our DFT code, with a search for lower electronic states, 2 runs (108 to 115 atoms): 108 to 122 s each on 16 vCPUs (Intel Xeon).", "searches for saddles and their ends with a learned potential, and not DFT (115 atoms): 18 s on one shared H100.", "rev-vdW-DF2 force constants of an adsorbate by finite differences in our DFT code, 2 runs (115 atoms): 537 to 920 s each on 16 vCPUs (AMD EPYC, Intel Xeon)."]}